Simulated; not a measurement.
{"formula": "BaCuPS4", "space_group": "I-4", "property": "infrared spectrum", "method": {"name": "r²SCAN+rVV10, from the harmonic vibrations at Γ and the Born charges, with the response to a field in r²SCAN", "program": "dft", "known_error": "In our tests of r²SCAN on 200 measured infrared and Raman lines of 41 crystals, half of the frequencies were within 1.6% and nine in ten within 7%, soft ones worst, but no intensity was compared with a measurement."}, "notes": ["By symmetry, the optical modes are 3A, seen in Raman spectra alone; and 5B + 5E, seen in both Raman and infrared spectra.", "Only a few kinds of bond are examined in naming a mode's motion, so it may also stretch others.", "The lines are at their harmonic, transverse frequencies. Stability away from Γ wasn't calculated. Intensities are areas, averaged over directions and for a mole of the formula as it's written. A relative one has the largest as 100, and is null where symmetry forbids the line. Brackets give the direction of the field that is absorbed. Only the main shares of the kinetic energy are given.", "The remaining notes are on the crystal's structure and ground state.", "r²SCAN+rVV10 puts Cu's and Ag's filled d levels too high, so such a compound's gap is typically 0.6 to 1.1 eV too narrow, and can close."], "values": {"infrared_active_lines": 10, "strongest_line_cm-1": 515, "its_intensity_km_per_mol": 1010, "total_intensity_km_per_mol": 1975, "highest_polar_longitudinal_frequency_cm-1": 541, "lines": [{"frequency_cm-1": 41, "symmetry": "E (⊥ c)", "relative_intensity": 7, "raman_active": true, "kinetic_energy": "S 83%"}, {"frequency_cm-1": 69, "symmetry": "B (∥ c)", "relative_intensity": 3, "raman_active": true, "kinetic_energy": "Ba 56%, Cu 29%"}, {"frequency_cm-1": 106, "symmetry": "E (⊥ c)", "relative_intensity": 4, "raman_active": true, "kinetic_energy": "Ba 45%, Cu 40%"}, {"frequency_cm-1": 122, "symmetry": "B (∥ c)", "relative_intensity": 8, "raman_active": true, "kinetic_energy": "Cu 49%, S 40%"}, {"frequency_cm-1": 130, "symmetry": "A", "relative_intensity": null, "raman_active": true, "kinetic_energy": "S 100%"}, {"frequency_cm-1": 186, "symmetry": "E (⊥ c)", "relative_intensity": 13, "raman_active": true, "kinetic_energy": "S 52%, Cu 28%"}, {"frequency_cm-1": 225, "symmetry": "B (∥ c)", "relative_intensity": 0, "raman_active": true, "kinetic_energy": "S 76%, P 23%"}, {"frequency_cm-1": 245, "symmetry": "A", "relative_intensity": null, "raman_active": true, "kinetic_energy": "S 100%"}, {"frequency_cm-1": 324, "symmetry": "B (∥ c)", "relative_intensity": 5, "raman_active": true, "kinetic_energy": "S 94%"}, {"frequency_cm-1": 332, "symmetry": "E (⊥ c)", "relative_intensity": 34, "raman_active": true, "kinetic_energy": "S 80%"}, {"frequency_cm-1": 407, "symmetry": "A", "relative_intensity": null, "raman_active": true, "kinetic_energy": "S 100%"}, {"frequency_cm-1": 475, "symmetry": "B (∥ c)", "relative_intensity": 22, "raman_active": true, "kinetic_energy": "P 58%, S 42%", "motion": "stretches P–S"}, {"frequency_cm-1": 515, "symmetry": "E (⊥ c)", "relative_intensity": 100, "raman_active": true, "kinetic_energy": "P 62%, S 38%", "motion": "stretches P–S"}]}, "structure": {"cell": {"a": 6.807, "c": 7.751}, "sites": [["Ba", "2a", 0, 0, 0], ["Cu", "2b", 0, 0, 0.5], ["P", "2c", 0, 0.5, 0.25], ["S", "8g", 0.1367, 0.2659, 0.3714]], "relaxed_in": "r²SCAN+rVV10", "starting_structure": "a calculated one from the Alexandria database"}, "ground_state": {"method": "r²SCAN+rVV10", "program": "dft", "energy_above_hull_meV_per_atom": 128, "magnetic_order": "none"}, "notes_on_the_results": {"notes": ["The Born charges, as means over directions and each element's atoms, are 2.62 for Ba, 0.65 for Cu, 2.73 for P and −1.50 for S. A line's dipole needn't follow from the mean Born charges, since their principal values run from 1.81 to 3.20 for P and from −2.20 to −0.88 for S."]}, "run_times": {"this_property": ["r²SCAN+rVV10 finite-difference Γ-point phonons with their ground state (7 atoms, 96 k-points): 21 s on 16 vCPUs (AMD EPYC).", "r²SCAN DFPT permittivity and Born charges with their ground state (7 atoms, 96 k-points, further k-points of its own for the field's response): 9 s on 16 vCPUs (Intel Xeon).", "Together these used 8.0 vCPU-minutes."]}}